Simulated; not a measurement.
{"material": "amorphous Ga₁O₁.₂₉N₀.₁₄ on monolayer WS₂", "family": "amorphous insulators on monolayer channels", "design": {"channel": "WS2", "host": "Ga", "guest": null, "share": 0.3, "nitrogen": 0.1}, "what": "one periodic stack of amorphous Ga₁O₁.₂₉N₀.₁₄ and monolayer WS₂, with two interfaces", "formula": "Ga57W12H8N9O76S24", "method": "A stack is periodic, with one perfect trigonal prismatic sheet of 12 formula units between the two faces of a film of the insulator. The film was melted and quenched alone by the learned potential PET-MAD, with every mass set to 25 u, and four hydrogens on each face, which extra anions balance (two H₂O in an oxide). Restraints kept it within 21 Å, the anions apart, and each hydrogen on an anion near its face. That potential, with D3's dispersion, laid the sheet on the film and set the stack's height. Then r²SCAN+rVV10 relaxed its atoms for up to about eight steps at Γ, and r²SCAN at one other k-point lined up the sheet and the film's middle by the potentials at their atoms. The insulator's edges are medians over 6 cells of the glass alone, which PET-MAD quenched and r²SCAN relaxed. They are from PBE0 with 1/ε∞ of exact exchange, in one snapshot of PET-MAD's zero-point and 300 K vibrations. The sheet is cut from the 2H crystal, as r²SCAN+rVV10 relaxes that. Its edges are the free sheet's in HSE06, each moved as spin–orbit coupling moves r²SCAN's. The code is our DFT code, but for the crystal, the spin–orbit shifts and the glass's ε∞, which are VASP's.", "check_against_measurements": {"summary": "This method failed its check, against 20 barriers for holes by photoemission on MoS₂ and WS₂ of one or more layers. A change of insulator was 1.31 eV off (root mean square), where 0.5 was allowed and predicting no change gives 1.28. The values were 1.0 eV off, and the worst, one each of TiO₂ and ZnO, 2.5 eV. Three changes of channel on silica were 0.95 eV off, against 0.57. Six conduction edges by internal photoemission were from 0.4 eV too low to 1.4 eV too high. These figures are from before hydrogen was tethered to the anions in the melt. The channel's gap, which the barrier for electrons subtracts, is unchecked, as are the density, the permittivity and the bonds.", "properties": {}}, "caveats": ["The barriers rest on the dipoles of the film's faces, which the potential and the assumed amount of hydrogen set, and the standard errors leave that out. The potential feels no long-range field, and nothing keeps a film unpolarised. So a stack's barriers are for the film's middle, between faces whose own can differ by 2 eV. An insulator that is grown on a sheet may meet it quite differently, and its screening of the sheet's gap isn't included.", "A stack has a gap if r²SCAN gives it over 0.3 eV at its one k-point. The others are averaged in, and the mean is unsound if they are the majority.", "By our own rule, a cell is partly crystallised if its cations' strongest Bragg peak is over half a perfect crystal's. Glassy ones have 0.15 to 0.4 of it, and some lie between.", "The hybrid's gaps of these glasses can miss those of real films by about 2 eV either way. Silica's is 9.9 eV against a measured 8.9 (Afanas'ev and Stesmans, 2000).", "The quick quench leaves defects in some films, such as molecules of water, or silicon with under four anions."], "this_stack": {"electron_barrier_ev": -0.315, "hole_barrier_ev": 2.517, "r2scan_gap_at_one_k_point_ev": 1.969}, "mean_of_all_stacks": {"electron_barrier_ev": -0.213, "hole_barrier_ev": 2.412, "percent_with_a_gap": 93.75}, "partly_crystallised": false, "strongest_bragg_peak_of_the_cations": 0.184, "closest_pair_across_without_hydrogen": {"atoms": "S–O", "angstrom": 2.9}, "hydrogens_on_no_anion": 0, "oxygens_with_two_or_more_hydrogens": 1, "quench_ps": 15.6, "structure_from_learned_potential": {"lattice_angstrom": [[10.97, 0.0, 0.0], [-5.485, 9.5, 0.0], [0.0, 0.0, 25.264]], "sites_fractional": [["W", 0.1838, 0.6562, 0.0536], ["S", 0.8521, 0.3251, 0.9898], ["S", 0.8502, 0.324, 0.1137], ["W", 0.352, 0.9914, 0.0534], ["S", 0.0201, 0.6584, 0.9911], ["S", 0.0168, 0.6571, 0.1146], ["W", 0.1846, 0.1578, 0.0529], ["S", 0.8513, 0.8229, 0.9906], ["S", 0.8516, 0.8249, 0.1143], ["W", 0.351, 0.4906, 0.0531], ["S", 0.0188, 0.1577, 0.9902], ["S", 0.0173, 0.1571, 0.1143], ["W", 0.5196, 0.824, 0.0532], ["S", 0.1845, 0.4908, 0.9916], ["S", 0.1838, 0.4896, 0.115], ["W", 0.518, 0.3245, 0.0524], ["S", 0.1856, 0.9908, 0.9917], ["S", 0.1851, 0.9914, 0.1148], ["W", 0.6846, 0.6573, 0.0528], ["S", 0.3511, 0.3249, 0.9909], ["S", 0.352, 0.3242, 0.1146], ["W", 0.8516, 0.9909, 0.052], ["S", 0.5176, 0.657, 0.9914], ["S", 0.5182, 0.6574, 0.115], ["W", 0.6855, 0.1573, 0.0514], ["S", 0.3518, 0.8228, 0.9929], ["S", 0.3519, 0.8243, 0.1149], ["W", 0.8514, 0.4911, 0.0521], ["S", 0.5164, 0.1568, 0.9906], ["S", 0.5214, 0.159, 0.113], ["W", 0.0181, 0.824, 0.0529], ["S", 0.6843, 0.4909, 0.9906], ["S", 0.6849, 0.4903, 0.1142], ["W", 0.0175, 0.3234, 0.0525], ["S", 0.6839, 0.9894, 0.99], ["S", 0.6859, 0.9926, 0.114], ["Ga", 0.4061, 0.9375, 0.6341], ["O", 0.5387, 0.1146, 0.5965], ["Ga", 0.1651, 0.9568, 0.4507], ["Ga", 0.7932, 0.3614, 0.4371], ["Ga", 0.4302, 0.1479, 0.2908], ["Ga", 0.6765, 0.0393, 0.444], ["O", 0.138, 0.3259, 0.5947], ["O", 0.4867, 0.9277, 0.2351], ["Ga", 0.189, 0.0386, 0.6092], ["O", 0.6341, 0.1023, 0.5069], ["Ga", 0.7988, 0.7388, 0.6988], ["Ga", 0.2558, 0.5908, 0.3463], ["O", 0.7686, 0.202, 0.404], ["Ga", 0.5021, 0.1952, 0.8313], ["N", 0.6316, 0.3757, 0.8055], ["O", 0.1059, 0.0825, 0.4774], ["Ga", 0.9118, 0.7643, 0.8537], ["O", 0.6825, 0.0585, 0.7738], ["O", 0.8478, 0.1432, 0.2939], ["O", 0.9913, 0.2477, 0.4793], ["O", 0.741, 0.2889, 0.6905], ["Ga", 0.5002, 0.9045, 0.3223], ["O", 0.9709, 0.753, 0.6951], ["O", 0.4541, 0.1504, 0.22], ["Ga", 0.6961, 0.8672, 0.7984], ["N", 0.7775, 0.3894, 0.3122], ["Ga", 0.1549, 0.2555, 0.4447], ["O", 0.4942, 0.7911, 0.7986], ["O", 0.0667, 0.8234, 0.8062], ["O", 0.88, 0.5358, 0.7643], ["O", 0.8302, 0.4572, 0.5013], ["O", 0.3814, 0.5304, 0.3265], ["Ga", 0.8477, 0.4627, 0.5755], ["Ga", 0.0427, 0.7036, 0.7532], ["O", 0.501, 0.9402, 0.6956], ["N", 0.7659, 0.679, 0.5196], ["Ga", 0.7277, 0.1267, 0.5766], ["Ga", 0.7112, 0.7562, 0.4628], ["Ga", 0.0403, 0.3566, 0.7913], ["O", 0.2483, 0.8644, 0.4131], ["O", 0.338, 0.2208, 0.5989], ["Ga", 0.0709, 0.387, 0.5353], ["O", 0.0702, 0.0774, 0.6599], ["O", 0.2788, 0.4065, 0.7007], ["O", 0.3302, 0.6421, 0.893], ["O", 0.7815, 0.9504, 0.4575], ["Ga", 0.2805, 0.2864, 0.8189], ["Ga", 0.5993, 0.8509, 0.669], ["O", 0.1028, 0.5217, 0.6644], ["O", 0.9268, 0.9207, 0.3047], ["O", 0.6416, 0.5557, 0.7195], ["O", 0.2471, 0.0151, 0.3057], ["Ga", 0.1337, 0.2185, 0.7096], ["Ga", 0.4655, 0.2993, 0.4544], ["Ga", 0.1573, 0.7487, 0.545], ["N", 0.9876, 0.2613, 0.7188], ["O", 0.0855, 0.4695, 0.3248], ["O", 0.8673, 0.5955, 0.8798], ["O", 0.1176, 0.2737, 0.831], ["O", 0.3748, 0.8427, 0.5076], ["Ga", 0.7867, 0.9621, 0.2968], ["Ga", 0.8982, 0.9979, 0.6233], ["N", 0.6107, 0.825, 0.3093], ["O", 0.1334, 0.2175, 0.3725], ["O", 0.6729, 0.437, 0.5991], ["Ga", 0.4374, 0.0379, 0.5228], ["N", 0.8882, 0.3247, 0.8336], ["O", 0.7043, 0.6149, 0.3291], ["Ga", 0.3592, 0.7983, 0.4365], ["O", 0.0352, 0.9431, 0.8817], ["O", 0.0776, 0.9344, 0.3832], ["O", 0.7302, 0.8516, 0.726], ["O", 0.5601, 0.6508, 0.419], ["Ga", 0.3936, 0.5409, 0.459], ["O", 0.5997, 0.1277, 0.8735], ["O", 0.197, 0.2241, 0.2785], ["O", 0.7627, 0.0473, 0.6532], ["O", 0.8333, 0.0381, 0.561], ["Ga", 0.3521, 0.1155, 0.7238], ["Ga", 0.0968, 0.6868, 0.6518], ["O", 0.0139, 0.7098, 0.3216], ["Ga", 0.8948, 0.7641, 0.5752], ["O", 0.2031, 0.7378, 0.7177], ["O", 0.4513, 0.6677, 0.6918], ["Ga", 0.6095, 0.5361, 0.8006], ["N", 0.8906, 0.318, 0.5847], ["O", 0.3336, 0.1789, 0.859], ["Ga", 0.3567, 0.613, 0.8257], ["Ga", 0.57, 0.664, 0.3451], ["Ga", 0.1058, 0.0634, 0.3281], ["O", 0.787, 0.9834, 0.8539], ["O", 0.372, 0.1078, 0.4681], ["Ga", 0.7862, 0.1586, 0.7144], ["O", 0.4246, 0.484, 0.8156], ["N", 0.3875, 0.0375, 0.7851], ["Ga", 0.7503, 0.2143, 0.3262], ["N", 0.9836, 0.6575, 0.5907], ["Ga", 0.2225, 0.9767, 0.8393], ["O", 0.2353, 0.1718, 0.7561], ["O", 0.4681, 0.5069, 0.6073], ["Ga", 0.3101, 0.3413, 0.34], ["O", 0.488, 0.6525, 0.518], ["O", 0.5327, 0.8616, 0.6004], ["Ga", 0.8932, 0.7664, 0.3503], ["Ga", 0.7705, 0.1375, 0.8439], ["O", 0.1824, 0.5872, 0.5339], ["O", 0.5502, 0.0925, 0.3206], ["O", 0.309, 0.7741, 0.3246], ["Ga", 0.0093, 0.3397, 0.6448], ["Ga", 0.4644, 0.5035, 0.6808], ["Ga", 0.9552, 0.5203, 0.3356], ["Ga", 0.1902, 0.8507, 0.3442], ["Ga", 0.6505, 0.4277, 0.3436], ["O", 0.0636, 0.7864, 0.4904], ["O", 0.8389, 0.7328, 0.42], ["Ga", 0.83, 0.4546, 0.8336], ["O", 0.2462, 0.3939, 0.5019], ["Ga", 0.3144, 0.3597, 0.5672], ["O", 0.288, 0.0034, 0.6646], ["O", 0.3585, 0.3672, 0.4194], ["Ga", 0.5218, 0.2684, 0.6221], ["Ga", 0.6926, 0.393, 0.7306], ["Ga", 0.6055, 0.5428, 0.5547], ["O", 0.5279, 0.9133, 0.4043], ["O", 0.2634, 0.9559, 0.561], ["O", 0.7374, 0.7198, 0.819], ["O", 0.0137, 0.9563, 0.5733], ["O", 0.2706, 0.7589, 0.6118], ["O", 0.3016, 0.9039, 0.8845], ["O", 0.4958, 0.2898, 0.6943], ["Ga", 0.3913, 0.7179, 0.5582], ["Ga", 0.9364, 0.0602, 0.5022], ["Ga", 0.4798, 0.9389, 0.7674], ["O", 0.2021, 0.5401, 0.7808], ["O", 0.9308, 0.5329, 0.4104], ["O", 0.2916, 0.6113, 0.4203], ["O", 0.461, 0.312, 0.3239], ["Ga", 0.2572, 0.5857, 0.7094], ["O", 0.6295, 0.3698, 0.4169], ["O", 0.782, 0.7929, 0.6303], ["O", 0.4781, 0.3871, 0.5172], ["Ga", 0.8946, 0.6361, 0.4657], ["H", 0.4315, 0.8436, 0.2146], ["H", 0.4669, 0.0009, 0.2214], ["H", 0.3764, 0.1498, 0.202], ["H", 0.1289, 0.2542, 0.2716], ["H", 0.5271, 0.0392, 0.8887], ["H", 0.9979, 0.0069, 0.8786], ["H", 0.317, 0.7232, 0.8931], ["H", 0.2637, 0.894, 0.9196]]}, "structure_after_r2scan": {"lattice_angstrom": [[10.97, 0.0, 0.0], [-5.485, 9.5, 0.0], [0.0, 0.0, 25.264]], "sites_fractional": [["W", 0.1728, 0.5984, 0.0557], ["S", 0.8408, 0.266, 0.9924], ["S", 0.8398, 0.2659, 0.1169], ["W", 0.34, 0.9327, 0.0561], ["S", 0.0079, 0.5994, 0.9929], ["S", 0.0055, 0.5981, 0.1174], ["W", 0.1732, 0.0996, 0.0553], ["S", 0.8404, 0.7656, 0.9927], ["S", 0.8394, 0.7655, 0.117], ["W", 0.34, 0.4331, 0.0551], ["S", 0.0073, 0.1, 0.9929], ["S", 0.0061, 0.0991, 0.1172], ["W", 0.5077, 0.766, 0.0553], ["S", 0.1734, 0.4331, 0.9929], ["S", 0.1732, 0.4318, 0.1176], ["W", 0.5072, 0.2662, 0.0549], ["S", 0.1733, 0.9325, 0.9942], ["S", 0.1726, 0.9326, 0.1179], ["W", 0.6733, 0.5988, 0.0547], ["S", 0.3398, 0.2662, 0.993], ["S", 0.3405, 0.2664, 0.1171], ["W", 0.8403, 0.9325, 0.0547], ["S", 0.5065, 0.5994, 0.9927], ["S", 0.5075, 0.5991, 0.1172], ["W", 0.6743, 0.0989, 0.0545], ["S", 0.3399, 0.7665, 0.9946], ["S", 0.3406, 0.7653, 0.1178], ["W", 0.84, 0.4325, 0.0546], ["S", 0.5055, 0.0981, 0.9933], ["S", 0.5093, 0.0997, 0.1163], ["W", 0.0063, 0.765, 0.0553], ["S", 0.6731, 0.432, 0.9923], ["S", 0.6737, 0.4326, 0.117], ["W", 0.007, 0.2662, 0.055], ["S", 0.6732, 0.9317, 0.9924], ["S", 0.6747, 0.9332, 0.1171], ["Ga", 0.4102, 0.9508, 0.6337], ["O", 0.5408, 0.1278, 0.5955], ["Ga", 0.1676, 0.9718, 0.4503], ["Ga", 0.7961, 0.3768, 0.4369], ["Ga", 0.4348, 0.1667, 0.2907], ["Ga", 0.6792, 0.0544, 0.4428], ["O", 0.1394, 0.3386, 0.5938], ["O", 0.4814, 0.9437, 0.2347], ["Ga", 0.1911, 0.052, 0.6081], ["O", 0.637, 0.1183, 0.5055], ["Ga", 0.8, 0.7505, 0.6983], ["Ga", 0.2577, 0.6065, 0.346], ["O", 0.7712, 0.2178, 0.4033], ["Ga", 0.5045, 0.2059, 0.8304], ["N", 0.634, 0.3857, 0.8042], ["O", 0.1079, 0.0973, 0.4765], ["Ga", 0.9147, 0.7747, 0.8539], ["O", 0.6841, 0.0713, 0.7731], ["O", 0.8474, 0.1594, 0.2926], ["O", 0.9925, 0.2615, 0.4791], ["O", 0.7477, 0.303, 0.6896], ["Ga", 0.5016, 0.9208, 0.3212], ["O", 0.9724, 0.7657, 0.695], ["O", 0.4762, 0.1853, 0.2214], ["Ga", 0.6976, 0.8759, 0.7984], ["N", 0.7797, 0.4067, 0.3117], ["Ga", 0.1568, 0.2708, 0.4444], ["O", 0.4963, 0.8011, 0.7987], ["O", 0.0706, 0.8325, 0.8069], ["O", 0.8825, 0.5463, 0.7631], ["O", 0.8334, 0.4722, 0.501], ["O", 0.3842, 0.5474, 0.3265], ["Ga", 0.8496, 0.4769, 0.5752], ["Ga", 0.0443, 0.7152, 0.7527], ["O", 0.5039, 0.9535, 0.6952], ["N", 0.7675, 0.6926, 0.5186], ["Ga", 0.7308, 0.1427, 0.575], ["Ga", 0.7138, 0.7714, 0.4622], ["Ga", 0.0434, 0.3682, 0.7906], ["O", 0.2515, 0.8806, 0.4127], ["O", 0.34, 0.2348, 0.5988], ["Ga", 0.0728, 0.4013, 0.5349], ["O", 0.0729, 0.0907, 0.6589], ["O", 0.2818, 0.4206, 0.6993], ["O", 0.3232, 0.6357, 0.8918], ["O", 0.7838, 0.9654, 0.4568], ["Ga", 0.2831, 0.2953, 0.8178], ["Ga", 0.6025, 0.8649, 0.6684], ["O", 0.1067, 0.536, 0.6622], ["O", 0.9296, 0.939, 0.3046], ["O", 0.6426, 0.5666, 0.7185], ["O", 0.2519, 0.033, 0.305], ["Ga", 0.1377, 0.2323, 0.7086], ["Ga", 0.4682, 0.3151, 0.4539], ["Ga", 0.1586, 0.7627, 0.5442], ["N", 0.9912, 0.2745, 0.7177], ["O", 0.0874, 0.4853, 0.3243], ["O", 0.866, 0.6043, 0.8792], ["O", 0.119, 0.2812, 0.8286], ["O", 0.3792, 0.858, 0.507], ["Ga", 0.7889, 0.9791, 0.2967], ["Ga", 0.9006, 0.0119, 0.6226], ["N", 0.6123, 0.8415, 0.3081], ["O", 0.1359, 0.234, 0.3721], ["O", 0.6741, 0.4499, 0.5984], ["Ga", 0.4394, 0.0527, 0.5219], ["N", 0.8914, 0.3362, 0.8329], ["O", 0.7076, 0.6326, 0.3288], ["Ga", 0.362, 0.8141, 0.4358], ["O", 0.0385, 0.9504, 0.8833], ["O", 0.0821, 0.952, 0.3825], ["O", 0.7308, 0.8619, 0.7259], ["O", 0.5623, 0.6672, 0.4185], ["Ga", 0.3955, 0.5563, 0.4583], ["O", 0.6017, 0.1386, 0.8725], ["O", 0.202, 0.2419, 0.2779], ["O", 0.7658, 0.0593, 0.6533], ["O", 0.8344, 0.0523, 0.5604], ["Ga", 0.3534, 0.124, 0.7233], ["Ga", 0.0996, 0.7013, 0.6511], ["O", 0.0167, 0.7266, 0.3214], ["Ga", 0.8962, 0.7779, 0.5744], ["O", 0.2051, 0.7504, 0.7171], ["O", 0.4533, 0.6825, 0.6908], ["Ga", 0.6126, 0.5462, 0.8001], ["N", 0.8932, 0.3326, 0.584], ["O", 0.3355, 0.1878, 0.858], ["Ga", 0.3591, 0.6211, 0.8242], ["Ga", 0.5727, 0.6813, 0.3445], ["Ga", 0.1097, 0.081, 0.3274], ["O", 0.7905, 0.9954, 0.8527], ["O", 0.3752, 0.1237, 0.4672], ["Ga", 0.7898, 0.1712, 0.7141], ["O", 0.4271, 0.4929, 0.8136], ["N", 0.3893, 0.0472, 0.7847], ["Ga", 0.7516, 0.2312, 0.3256], ["N", 0.9851, 0.6719, 0.5903], ["Ga", 0.2276, 0.9842, 0.8399], ["O", 0.2394, 0.1846, 0.7543], ["O", 0.4699, 0.5212, 0.6069], ["Ga", 0.3135, 0.3585, 0.34], ["O", 0.4893, 0.6659, 0.5177], ["O", 0.5344, 0.8746, 0.6001], ["Ga", 0.897, 0.7845, 0.3499], ["Ga", 0.7722, 0.1486, 0.8427], ["O", 0.1838, 0.6013, 0.5337], ["O", 0.5522, 0.1086, 0.3209], ["O", 0.3111, 0.7897, 0.3243], ["Ga", 0.0108, 0.3528, 0.6443], ["Ga", 0.4673, 0.5197, 0.6803], ["Ga", 0.9577, 0.5371, 0.3351], ["Ga", 0.1938, 0.8681, 0.3435], ["Ga", 0.6536, 0.4459, 0.3437], ["O", 0.0653, 0.8007, 0.4895], ["O", 0.8426, 0.7501, 0.4195], ["Ga", 0.832, 0.4651, 0.8325], ["O", 0.2482, 0.4088, 0.5013], ["Ga", 0.3165, 0.3736, 0.5667], ["O", 0.2895, 0.0146, 0.6633], ["O", 0.3618, 0.3833, 0.4189], ["Ga", 0.5233, 0.2815, 0.6214], ["Ga", 0.6934, 0.4022, 0.7297], ["Ga", 0.6069, 0.5574, 0.554], ["O", 0.5308, 0.9275, 0.4033], ["O", 0.2636, 0.9705, 0.5589], ["O", 0.7407, 0.7302, 0.8181], ["O", 0.0148, 0.9701, 0.5721], ["O", 0.2723, 0.7747, 0.6106], ["O", 0.3113, 0.9137, 0.8841], ["O", 0.4994, 0.2967, 0.6938], ["Ga", 0.3929, 0.732, 0.5576], ["Ga", 0.9383, 0.0743, 0.5017], ["Ga", 0.4819, 0.949, 0.7671], ["O", 0.2041, 0.5514, 0.7795], ["O", 0.9331, 0.5484, 0.4099], ["O", 0.2928, 0.6263, 0.4201], ["O", 0.4637, 0.3286, 0.3252], ["Ga", 0.2584, 0.598, 0.7083], ["O", 0.6339, 0.3887, 0.4172], ["O", 0.7846, 0.8065, 0.6298], ["O", 0.48, 0.4006, 0.5171], ["Ga", 0.8959, 0.6507, 0.4652], ["H", 0.4206, 0.8619, 0.2138], ["H", 0.475, 0.0242, 0.2204], ["H", 0.4133, 0.2047, 0.2012], ["H", 0.1353, 0.2727, 0.2694], ["H", 0.5282, 0.0506, 0.8882], ["H", 0.0046, 0.017, 0.8811], ["H", 0.3155, 0.7199, 0.8946], ["H", 0.273, 0.9012, 0.9194]]}, "definitions": "The barrier for holes is the channel's valence edge less the insulator's, and that for electrons is the insulator's conduction edge less the channel's. By our own rule, the glass's valence edge passes over one filled level for every 20 anions, which in oxides usually puts it 0.2 to 0.7 eV under the highest, and with nitrogen can put it further. Its conduction edge passes over up to as many empty levels that are spread over fewer than ten atoms.", "run_times": ["r²SCAN and HSE06 on the channel in our DFT code, 2 runs (3 to 12 atoms): 22 to 28 s each on 16 vCPUs (AMD EPYC, Intel Xeon).", "melt, quench and vibrations of the glass with PET-MAD, 6 runs (124 atoms): 2,705 to 3,780 s each on 4 vCPUs (AMD EPYC).", "r²SCAN relaxation of the glass in our DFT code, 6 runs (124 atoms): 162 to 2,187 s each on 16 vCPUs (AMD EPYC, Intel Xeon).", "levels of the glass in our DFT code, once with HSE06 and twice with dielectric-dependent PBE0, 6 runs (124 atoms): 413 to 1,172 s each on 16 vCPUs (AMD EPYC, Intel Xeon).", "melt and quench of the film with PET-MAD, 16 runs (150 atoms): 1,989 to 5,674 s each on 4 vCPUs (AMD EPYC).", "relaxation of the sheet on the film with PET-MAD and D3, 16 runs (186 atoms): 515 to 1,269 s each on 4 vCPUs (AMD EPYC).", "r²SCAN+rVV10 relaxation of the stack in our DFT code, 16 runs (186 atoms): 65 to 136 s each on 16 vCPUs (AMD EPYC, Intel Xeon)."]}